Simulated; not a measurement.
{"formula": "CaNiC2", "space_group": "Amm2", "property": "optical response and colour of a metal", "method": {"name": "r²SCAN", "program": "dft", "known_error": "In our tests on 21 metals, its reflectance near 633 nm missed the measured one by 4 percentage points in the median, but by 19 to 28 in copper, TiN and AuAl₂, and in an earlier test by 38 in VN."}, "notes": ["The spectrum is that of independent particles, without local fields or spin–orbit coupling. The free electrons' damping isn't calculated, but taken as 0.1 eV. The transitions between bands are smeared by 0.1 eV, and their lifetimes, which would smooth peaks and dips, are left out.", "A reflectance is a flat surface's at normal incidence, and the colour is that of its mirror reflection in daylight. They and ε are means over polarisations. The film is free-standing and has that mean ε, and the sunlight is AM1.5G. The sphere is far smaller than the wavelength, and a value for a range is a mean over photon energy."], "caution": "Some of these results are doubtful; see the notes after them.", "values": {"unscreened_plasma_energy_of_free_electrons_eV": null, "polarisation_of_plasmon_and_onset": "none, as they are those of the mean ε", "lowest_plasmon_eV": null, "interband_onset_eV": 0.87, "reflectance_percent": {"450 nm": 34, "550 nm": 40, "633 nm": 42, "650 nm": 42}, "permittivity_at_633_nm": {"ε1": 9.4, "ε2": 13}, "interband_ε2": {"0.5 eV": 0.79, "0.75 eV": 0.86, "1 eV": 1.4, "1.25 eV": 3.6, "1.5 eV": 11, "2 eV": 13, "3 eV": 7.7, "5 eV": 4.3}, "colour_CIELAB": {"L*": 70, "a*": -2, "b*": 7, "C*": 7}, "sunlight_absorbed_by_an_opaque_piece_percent": 62, "daylight_through_a_10_nm_film_percent": 34, "width_of_hyperbolic_range_eV": 0.0, "absorption_of_a_small_sphere_in_water_um2_per_um3": {"400 to 700 nm": 16, "700 to 1350 nm": 2.3}, "mean_interband_ε2_from_800_to_2500_nm": 3.1}, "structure": {"cell": {"a": 3.673, "b": 4.517, "c": 6.001}, "sites": [["Ca", "2a", 0, 0, 0], ["Ni", "2b", 0.5, 0, 0.3803], ["C", "4e", 0.5, 0.147, 0.6899]], "relaxed_in": "r²SCAN", "starting_structure": "a calculated one from the Open Quantum Materials Database"}, "ground_state": {"method": "r²SCAN", "program": "dft", "energy_above_hull_meV_per_atom": 14, "magnetic_order": "none"}, "notes_on_the_results": {"notes": ["In this method it is a semimetal, whose few free carriers depend on how the Fermi level is smeared. Their plasma energy comes out about 0.6 eV (0.7 along a, 0.5 along b and 0.6 along c), which is too rough to count as a value, and the plasmon gets none either.", "Up to 8 eV, the mean ε₂ of the transitions between bands has local peaks of 13 at 1.8 eV and 5.1 at 7.1 eV. It first reaches 1 at 0.87 eV.", "At 633 nm, depending on the polarisation, it reflects 39% along a, 44% along b and 42% along c, a contrast of 5 points.", "The absorption of a small sphere of it in water has no strong, clear peak between 0.5 and 5 eV, but rises to 46 μm² per μm³ by 5 eV. The sphere's plasmon needs ε₁ near −3.5 and a small ε₂.", "From 3.48 eV to 4.68 eV, ε₁ is negative for one polarisation and positive for another, and that is the widest of several such stretches. But to count as hyperbolic it has to be larger in size than ε₂ in both, and no such range is 0.05 eV wide. Within that stretch it comes nearest at 4.32 eV, where ε is 4.5 + 3.6i along a, 1.1 + 5.4i along b and −1.5 + 6.0i along c.", "The remaining notes are on the crystal's structure and ground state.", "The crystal lies 14 meV per atom above another structure of this formula, one from our own calculations in space group Cc.", "The ground state's bands, in r²SCAN, touch or overlap only slightly, and that functional can close a real gap."]}, "run_times": {"this_property": ["r²SCAN single point with independent-particle optics (4 atoms, 1,152 k-points, 27 empty bands): 7.9 min on 4 vCPUs (AMD EPYC)."]}}